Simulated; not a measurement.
{"formula": "NiCuAuZn", "space_group": "Pmmm", "property": "relaxed structure and formation energy", "method": {"name": "r²SCAN", "program": "our DFT code", "known_error": "On alloys and other crystals with few anions or none in our tests, it missed measured formation enthalpies by 0.05 eV per atom and volumes by 1.5% on average. Its competing phases and elements may have used any of our builds. Put on one zero, their energies agreed within 0.13 meV per atom in nine of ten, but about one magnetic run in fifty ended in another state."}, "notes": ["A learned potential took the relaxation's first steps, and DFT finished it. No distortion of lower symmetry was looked for, except any that an order of spins or orbitals brings, so the crystal may be unstable against one.", "The values with spin–orbit coupling rest on a further run, with no atom moved. All the others leave it out. In our tests on six compounds, our DFT code and VASP differed by 0.01 eV per atom on average in the coupling's effect on the formation energy.", "The hull is built from a list of measured and predicted phases of these elements, in the same method. Most of those were relaxed by a learned potential and then loosely by DFT, which in a few left the potential's cell as it was.", "In our tests the cohesive energies of 22 transition metals missed by 0.4 eV per atom on average, and a compound carries its elements' errors in proportion.", "The states at the Fermi level are averaged over about 0.1 eV.", "Our list of phases has no other structure of this formula, so none was compared."], "values": {"formation_energy_eV_per_atom": -0.139, "energy_above_hull_meV_per_atom": 15, "cohesive_energy_eV_per_atom": 3.5, "band_gap_eV": 0.0, "states_at_fermi_level_per_eV_per_atom": 0.25, "unenhanced_sommerfeld_coefficient_mJ_per_K2_per_mol_of_atoms": 0.58, "density_g_per_cm3": 12.18, "volume_Å3_per_atom": 13.1, "magnetic_order": "none", "formation_energy_with_spin_orbit_eV_per_atom": -0.153, "band_gap_with_spin_orbit_eV": 0.0, "states_at_fermi_level_with_spin_orbit_per_eV_per_atom": 0.25, "dimensions_of_bonding": 3, "is_polar": false, "nearest_neighbours_Å": {"Cu–Au": 2.62, "Ni–Zn": 2.62}, "neighbours": {"Ni": "4 Zn at 2.62 Å, 4 Cu at 2.66 Å and 4 Au at 2.67 Å [cuboctahedron]", "Cu": "4 Au at 2.62 Å, 4 Ni at 2.66 Å and 4 Zn at 2.67 Å [cuboctahedron]", "Au": "4 Cu at 2.62 Å, 4 Zn at 2.66 Å and 4 Ni at 2.67 Å [cuboctahedron]", "Zn": "4 Ni at 2.62 Å, 4 Au at 2.66 Å and 4 Cu at 2.67 Å [cuboctahedron]"}, "shortest_distances_of_other_pairs_Å": {"Ni–Ni": 3.69, "Cu–Cu": 3.69, "Au–Au": 3.69, "Zn–Zn": 3.69}, "lowest_mixture_of_other_formulas": [{"formula": "CuAu", "space_group": "P4/mmm", "share_of_atoms": 0.5, "formation_energy_eV_per_atom": -0.055, "structure_is_from": "the Materials Project"}, {"formula": "NiZn", "space_group": "P4/mmm", "share_of_atoms": 0.5, "formation_energy_eV_per_atom": -0.254, "structure_is_from": "the Materials Project"}], "energy_above_that_mixture_meV_per_atom": 15}, "structure": {"cell": {"a": 3.686, "b": 3.716, "c": 3.827}, "sites": [["Ni", "1a", 0, 0, 0], ["Cu", "1d", 0.5, 0, 0.5], ["Au", "1g", 0, 0.5, 0.5], ["Zn", "1f", 0.5, 0.5, 0]], "relaxed_in": "r²SCAN", "before_relaxation": {"source": "a calculated one from the Alexandria database", "space_group": "Pmmm", "cell": {"a": 3.744, "b": 3.763, "c": 3.881}, "sites": [["Ni", "1a", 0, 0, 0], ["Cu", "1d", 0.5, 0, 0.5], ["Au", "1g", 0, 0.5, 0.5], ["Zn", "1f", 0.5, 0.5, 0]]}}, "notes_on_the_results": {"notes": ["The formation energy is relative to ferromagnetic fcc Ni, fcc Cu, fcc Au and hcp Zn.", "No lower state came from starting with parallel or opposed spins.", "Its electrons could fill whole bands, but these overlap the next by at least 1.61 eV."]}, "run_times": {"relaxation_and_ground_state": ["The learned potential PET-OMat, first guess at the structure, which DFT may not use (4 atoms): 8 s on 4 vCPUs (AMD EPYC).", "Our DFT code, r²SCAN single point, 15 runs: from 6 s (4 atoms, 144 k-points, spin-polarised) to 21 s (8 atoms, 294 k-points, spin-polarised, light settings) on 4 vCPUs (AMD EPYC), summing to 2.9 min.", "Our DFT code, r²SCAN relaxation (4 atoms, 686 k-points, 5 steps): 12 s on 4 vCPUs (AMD EPYC).", "Our DFT code, r²SCAN relaxation (4 atoms, 4,056 k-points, 6 steps): 17 s on 16 vCPUs (AMD EPYC).", "Our DFT code, r²SCAN single point with band energies (4 atoms, 810 k-points, bands at 615 k-points): 15 s on 4 vCPUs (AMD EPYC).", "Our DFT code, r²SCAN single point with density of states (4 atoms, 2,662 k-points): 24 s on 4 vCPUs (AMD EPYC).", "Our DFT code, r²SCAN+SOC single point with density of states (4 atoms, 2,662 k-points): 26 s on 16 vCPUs (AMD EPYC).", "Together these used 27 vCPU-minutes."]}}